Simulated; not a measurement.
{"formula": "Mo3Te2S4", "space_group": "P3m1", "property": "lattice thermal conductivity", "of": {"temperature_K": 300}, "method": {"name": "harmonic phonons by finite displacements in r²SCAN+rVV10", "program": "Our DFT code for the forces and phonopy 4.13 for the interpolation, with our own scripts for the force constants and sums", "known_error": "In our tests of r²SCAN, 11 of 136 crystals with a measured structure had an imaginary mode, and in 7 crystals whose lowest mode was at 20i to 73i cm⁻¹, VASP's lay within 9 cm⁻¹ of it."}, "notes": ["The electrons are smeared by 0.15 eV, which weakens any anomaly that comes from the Fermi surface.", "In a metal an imaginary mode can depend on the functional: in our test on a compound without moments, one of about 70i cm⁻¹ in r²SCAN was a real 75 in PBEsol.", "The k-points can move a metal's low modes far: in our tests a denser mesh raised one by half in one metal, and made a large imaginary one real in another.", "The values leave out spin–orbit coupling."], "caution": "The crystal's structure or ground state is in some doubt; see the notes after the results.", "values": {"conductivity_W_per_m_K": null}, "structure": {"cell": {"a": 3.283, "c": 20.191}, "sites": [["Mo", "1a", 0, 0, 0], ["Mo", "1a", 0, 0, 0.3635], ["Mo", "1b", "1/3", "2/3", 0.667], ["Te", "1b", "1/3", "2/3", 0.0941], ["Te", "1b", "1/3", "2/3", 0.9058], ["S", "1a", 0, 0, 0.5917], ["S", "1a", 0, 0, 0.7424], ["S", "1b", "1/3", "2/3", 0.2881], ["S", "1b", "1/3", "2/3", 0.4388]], "relaxed_in": "r²SCAN+rVV10", "starting_structure": "a calculated one from the Alexandria database"}, "ground_state": {"method": "r²SCAN+rVV10", "program": "our DFT code", "energy_above_hull_meV_per_atom": 84, "magnetic_order": "none"}, "notes_on_the_results": {"notes": ["No conductivity was calculated, since the Boltzmann equation needs every phonon to be real.", "There are imaginary modes at 1 of the 4 wavevectors that were calculated. The lowest calculated mode is 11i cm⁻¹ at A. It has 46% of its kinetic energy on Mo, 31% on Te and 23% on S, and moves the atoms mostly perpendicular to c. So the crystal, as calculated, would probably distort at 0 K, unless zero-point motion prevents it. Heat can make such a structure stable, which harmonic phonons can't show.", "The remaining notes are on the crystal's structure and ground state.", "The ground state's bands, in r²SCAN+rVV10, touch or overlap only slightly, and that functional can close a real gap."]}, "run_times": {"this_property": ["Our DFT code, r²SCAN+rVV10 single point, 74 runs: from 24 s (9 atoms, 648 k-points) to 7.3 min (18 atoms, 900 k-points) on 16 vCPUs, summing to 2.2 h.", "phonopy, phonon spectrum and thermal properties from given force constants (9 atoms): 2 s on 4 vCPUs (AMD EPYC).", "phonopy, phonon density of states from given force constants (9 atoms): 1 s on 4 vCPUs (AMD EPYC).", "Together these used 35 vCPU-hours."]}}